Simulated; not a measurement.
{"formula": "GdRh", "space_group": "Pm-3m", "property": "relaxed structure and ground state", "method": {"name": "LDA", "program": "dft", "in_general": "The crystal is relaxed with density functional theory in a plane-wave PAW code, using LDA, the local density approximation, with spin. DFT starts from a learned potential's guess (PET-MAD or PET-OMat) where that lies near the starting structure, and from the starting structure too where the guess goes far. A few collinear magnetic orders are tried wherever a moment survives, and the relaxation keeps the starting symmetry unless such an order lowers it. All this is at 0 K, for perfectly ordered crystals, without zero-point energy, spin–orbit coupling, a Hubbard U or long-range dispersion forces.", "caveats": ["Its PAW files were made for PBE, and in tests two programs' LDA formation energies typically differed by 0.01 eV per atom, and by 0.02 in oxides."]}, "caution": "Some of these results are doubtful; see the notes after them.", "values": {"volume_Å3_per_atom": 19.1, "density_g_per_cm3": 11.31, "formation_energy_eV_per_atom": -0.758, "band_gap_eV": 0.0, "magnetic_order": "antiferromagnetic", "net_spin_moment_μB_per_formula_unit": 0.0, "largest_atomic_spin_moment_μB": 6.92}, "structure": {"cell": {"a": 3.368}, "sites": [["Gd", "1a", 0, 0, 0], ["Rh", "1b", 0.5, 0.5, 0.5]], "relaxed_in": "LDA", "starting_structure": "a measured one from the Crystallography Open Database", "before_relaxation": {"space_group": "Pm-3m", "cell": {"a": 3.435}, "sites": [["Gd", "1a", 0, 0, 0], ["Rh", "1b", 0.5, 0.5, 0.5]]}}, "measured": ["Measured at an unlisted temperature: a = 3.435 Å (Zeitschrift für Metallkunde 64, 197, 1973; COD 1523669). The relaxed volume is 5.7% smaller."], "notes_on_the_results": {"notes": ["Relaxed GdRh: space group Pm-3m, 2 atoms in the primitive cell, 19.10 Å³ per atom, 11.31 g/cm³", "Neighbours: Gd has 8 Rh at 2.92 Å and 6 Gd at 3.37 Å. Rh has 8 Gd at 2.92 Å and 6 Rh at 3.37 Å.", "Formation energy: −0.758 eV per atom, from hcp Gd (space group P6_3/mmc, antiferromagnetic in LDA, unlike the real metal) and fcc Rh (space group Fm-3m).", "Magnetism: undecided, since the lowest states are too close to rank with confidence. One has a net moment of 7.0 μB per formula unit, and the results here are for another, which is antiferromagnetic, with no net moment. Spins are opposed in 1/3 of the Gd–Gd pairs at 3.37 Å and in 2/3 at 4.76 Å. The spins form alternating (100) layers, 3.4 Å apart. The moments within atomic spheres, whose radii are about 0.4 of each atom's shortest bond and so grow with it, are Gd ±6.92 μB.", "This is the lowest state found from four collinear starts. On the structure relaxed from parallel spins, rougher runs with fewer k-points give the states these energies in meV per Gd, by the share of Gd–Gd pairs that are opposed: this order (1/3 at 3.37 Å), −1.5; 2/3 at 3.37 Å, −0.2; parallel, 0; all at 3.37 Å, +7.6. With each relaxed and with the full k-points, this state lies 1.0 meV per Gd below parallel spins.", "This order strains the crystal by up to 0.2%, which is averaged out in the structure above.", "Band gap (LDA): none, so it is a metal. The density of states at the Fermi level, averaged over about 0.1 eV, is 0.50 per eV per atom."]}, "run_times": {"this_calculation": ["LDA single point, 8 runs (spin-polarised): from 1 s (2 atoms, 256 k-points) to 14 s (4 atoms, 1,024 k-points, light settings) on 4 vCPUs (AMD EPYC), summing to 35 s.", "LDA relaxation, 2 runs (2 atoms, spin-polarised): 13 s (2,916 k-points, 5 steps) and 17 s (5,488 k-points, 2 steps) on 4 vCPUs (AMD EPYC).", "LDA relaxation (4 atoms, 2,744 k-points, spin-polarised, 6 steps): 31 s on 16 vCPUs (AMD EPYC).", "LDA single point with band energies (4 atoms, 2,744 k-points, bands at 270 k-points, spin-polarised): 25 s on 4 vCPUs (AMD EPYC).", "Together these used 14 vCPU-minutes."]}}